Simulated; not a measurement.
{"material": "amorphous SiO₂/largely crystalline HfO₂ with an oxide layer of 50% Mg and 50% W", "family": "dipole layers between amorphous silica and largely crystalline hafnia", "design": {"dopant": "Mg", "codopant": "W", "share": 50}, "added_cations_1e14_per_cm2": {"Mg": 3.63, "W": 3.63}, "method": "Learned potentials made this structure. NEP89 quenched the two films, and PET-MAD relaxed them, and then, with every mass set to 25 u, melted the middle of the stack at 5000 K, held it at 3200 K for 4.5 ps, cooled it to 1400 K in 9 ps and then to 100 K, and relaxed it. r²SCAN at 500 eV (PAW, Γ point, dipole correction) then relaxed it for up to 12 steps, towards 0.12 eV/Å. Atoms tagged 0 stayed where the potentials put them, and those tagged 2 moved as one body. The undoped stacks' and crystalline oxides' values were calculated beforehand in the DFT code, with the same PAW files. A threshold shift is the vacuum step of a blank, which is the same stack with a layer of HfO₂, less this stack's.", "check_against_measurements": "This method missed its check: for six elements, differences between mean shifts were 0.32 V off, where 0.25 was allowed and predicting no change gives 0.44. That supports a large change's direction, and not its size. The other quantities are unchecked. No measured shift was compared for W.", "limits": "There is no silicon channel, gate metal or fixed charge, and the layer was put at the interface by hand. The potentials have no explicit long-range electrostatics. PET-MAD's energies favour large dipoles more than r²SCAN's do, so it probably exaggerates differences between layers. The slab's free faces can set its gap. The melt's height is fixed by an assumed volume for each oxide, which the added thickness mostly repeats.", "note": "This is one small glass. Its step scatters from glass to glass by 0.6 to 1.2 V, depending on the layer, so only the mean of many is a prediction. A state's shares are as the DFT code divides it among the atoms, and another division would give other shares.", "zero_of_the_shifts": "The blank only adds HfO₂ to HfO₂, which should shift nothing, yet its vacuum step lies 0.26 ± 0.05 V from that of the stack with no layer, for an unknown cause. So the zero of these shifts is unsure by about that much, and those from the blank were mostly more negative than the measured ones. This layer's mean shift is negative from the blank and positive from the stack with no layer, so the calculation doesn't show which way it moves a threshold.", "threshold_shift_of_all_cells_V": {"mean": -0.218, "standard_error": 0.084, "cells": 128, "mean_from_the_stack_with_no_layer": 0.047}, "r2SCAN": {"vacuum_step_hafnia_less_silica_eV": 1.706, "slab_gap_eV": 1.95, "highest_filled_state_shares": {"O": 0.94, "Si": 0.0, "Hf": 0.06, "Mg": 0.0, "W": 0.01}, "lowest_empty_state_shares": {"O": 0.62, "Si": 0.38, "Hf": 0.0, "Mg": 0.0, "W": 0.0}, "threshold_shift_V": -3.199, "largest_force_left_eV_per_angstrom": 0.104, "dopants": {"Mg": {"effective_coordination_number": 4.23, "oxygen_bond_angstrom": 1.989, "share_of_its_oxygens_on_Si": 0.36, "share_of_its_oxygens_on_Hf": 0.36}, "W": {"effective_coordination_number": 4.44, "oxygen_bond_angstrom": 1.819, "share_of_its_oxygens_on_Si": 0.11, "share_of_its_oxygens_on_Hf": 0.58}}, "Si_O_Si_bridges": 43, "oxygens_on_one_Si": 9, "O_O_bonds": 0}, "HSE06_on_that_structure": {"vacuum_step_hafnia_less_silica_eV": 1.668, "slab_gap_eV": 2.889}, "structure_from_the_learned_potentials": {"cell_angstrom": [10.5, 10.5, 30.0], "elements": "O Si Si O O Si Si O O Si O O Si O O O O O Si O O O O O O O O O Si O O Si O O O Si Si O O O Si O O O Si O O Si O O Si Si Si O Si O O O O Si O O Si Si Si O Si Si O O O O Hf Hf O Hf Hf O O O Hf Hf O O O O O O O O O O Hf O O O Hf Hf Hf O O O O O O Hf O Hf O O O O O O O O O Hf Hf Hf O O O Hf O O O Hf O O Hf Hf Hf O O Hf O O Hf O O Hf O Hf Mg O O O Mg O W O O O W W O O O O Mg O O Mg O O O W", "tags": "100010111110100100110000101010101110111100001000010111000110101000100110121112112212122212122221121221112221121211222221211111121211212222111122111111111111111111111111", "positions_angstrom": [[10.034, 0.017, 10.271], [2.773, 7.508, 6.368], [5.548, 6.995, 7.172], [3.584, 1.217, 8.113], [1.097, 0.689, 14.592], [3.217, 6.475, 8.878], [10.418, 4.968, 10.864], [10.063, 0.773, 16.972], [4.341, 10.137, 10.211], [4.894, 9.683, 11.818], [8.153, 2.449, 9.646], [2.497, 7.604, 7.967], [8.436, 3.826, 17.239], [8.548, 8.969, 6.21], [0.393, 4.509, 6.946], [8.211, 0.247, 12.46], [6.854, 7.806, 7.684], [10.115, 5.268, 9.309], [4.544, 0.925, 9.35], [3.539, 9.312, 12.625], [9.142, 8.653, 8.78], [6.147, 5.694, 6.41], [2.276, 0.732, 5.98], [8.913, 0.657, 7.747], [1.394, 4.339, 11.037], [10.33, 0.14, 5.603], [6.828, 4.262, 17.332], [8.212, 4.478, 7.654], [6.928, 1.14, 13.013], [4.796, 1.503, 5.83], [9.254, 4.011, 11.432], [2.027, 4.667, 6.9], [2.953, 6.456, 10.488], [9.081, 8.53, 11.629], [5.339, 2.091, 10.039], [0.05, 9.358, 9.2], [5.403, 3.731, 9.833], [5.534, 0.552, 12.402], [5.975, 8.562, 11.636], [1.155, 8.277, 12.842], [6.69, 4.342, 7.111], [7.545, 0.778, 5.486], [4.416, 7.71, 6.216], [2.776, 3.269, 6.49], [8.657, 10.073, 11.084], [5.593, 3.934, 8.253], [2.401, 5.958, 5.932], [9.656, 5.201, 7.762], [9.346, 6.672, 7.151], [7.23, 2.563, 12.266], [8.824, 0.057, 6.215], [2.88, 4.968, 11.211], [0.165, 7.905, 11.64], [0.812, 8.32, 10.189], [1.202, 10.078, 6.308], [2.55, 5.073, 8.388], [4.798, 6.534, 8.532], [10.33, 6.329, 11.72], [3.977, 4.129, 10.368], [6.364, 1.635, 6.244], [6.694, 4.355, 10.558], [6.475, 1.238, 7.826], [7.871, 3.314, 11.025], [3.366, 1.736, 6.597], [7.773, 1.135, 8.809], [0.888, 9.844, 7.898], [2.611, 8.404, 13.632], [8.456, 7.984, 7.476], [6.737, 3.186, 5.998], [3.418, 6.993, 13.926], [7.506, 10.467, 9.933], [1.851, 8.677, 5.714], [4.521, 3.381, 20.388], [4.6, 2.223, 24.088], [6.035, 5.861, 12.877], [8.175, 3.5, 20.399], [1.078, 8.543, 20.404], [2.849, 1.074, 24.512], [8.008, 9.505, 16.273], [7.955, 10.443, 19.03], [2.847, 10.14, 22.984], [6.352, 10.138, 22.983], [6.327, 7.387, 20.099], [4.599, 3.476, 22.506], [2.449, 6.012, 16.868], [6.352, 8.766, 24.453], [9.85, 8.765, 24.464], [8.11, 8.728, 22.501], [4.224, 7.39, 18.29], [2.847, 6.327, 24.513], [6.242, 4.515, 20.839], [4.6, 0.751, 22.697], [9.847, 4.885, 22.989], [8.099, 6.003, 22.693], [6.35, 1.074, 24.511], [2.934, 9.91, 20.787], [8.167, 8.626, 20.297], [4.599, 7.473, 24.084], [2.766, 6.017, 19.052], [1.091, 8.727, 22.501], [8.102, 3.478, 22.504], [9.804, 9.922, 20.798], [8.811, 7.784, 18.674], [9.838, 2.129, 20.676], [1.098, 0.754, 22.695], [2.846, 4.886, 22.991], [4.598, 6.0, 22.698], [1.084, 3.319, 20.381], [4.475, 4.763, 18.868], [6.351, 3.515, 24.459], [6.592, 2.051, 20.25], [8.102, 0.754, 22.692], [1.062, 10.022, 19.028], [1.086, 7.251, 18.852], [1.098, 3.476, 22.508], [2.845, 8.766, 24.452], [6.349, 6.325, 24.511], [8.102, 2.221, 24.086], [6.349, 4.887, 22.988], [6.218, 5.803, 18.712], [4.6, 8.726, 22.501], [2.843, 4.666, 20.824], [6.264, 9.898, 20.794], [3.604, 7.489, 16.227], [2.933, 7.385, 20.577], [8.76, 2.794, 18.522], [9.928, 4.666, 20.844], [8.101, 7.473, 24.084], [6.891, 7.011, 17.22], [9.845, 3.513, 24.462], [9.924, 0.812, 19.146], [2.783, 0.742, 19.164], [1.096, 7.474, 24.085], [1.135, 4.708, 18.87], [9.846, 6.322, 24.513], [9.85, 10.135, 22.986], [9.849, 1.07, 24.514], [1.097, 6.002, 22.697], [4.625, 8.519, 20.283], [2.799, 2.153, 20.66], [4.564, 1.902, 18.949], [9.864, 6.156, 19.185], [2.849, 3.516, 24.464], [1.098, 2.22, 24.09], [8.259, 0.932, 16.059], [1.306, 3.044, 15.999], [5.144, 3.763, 14.5], [3.325, 4.819, 12.731], [7.208, 7.458, 12.5], [9.56, 5.023, 17.223], [1.179, 1.283, 16.194], [6.539, 1.246, 17.357], [2.44, 8.794, 15.189], [9.875, 7.378, 20.857], [4.723, 5.382, 13.925], [6.168, 0.714, 19.024], [5.269, 8.825, 15.78], [6.9, 1.241, 14.582], [4.738, 9.982, 18.799], [1.132, 2.0, 18.789], [0.975, 4.701, 16.867], [5.033, 6.161, 15.553], [7.567, 7.544, 14.356], [6.373, 2.849, 15.79], [8.4, 2.907, 15.919], [2.657, 0.657, 17.036], [8.03, 5.246, 19.355], [6.933, 8.188, 15.891]]}, "structure_after_r2SCAN": {"cell_angstrom": [10.5, 10.5, 30.0], "elements": "O Si Si O O Si Si O O Si O O Si O O O O O Si O O O O O O O O O Si O O Si O O O Si Si O O O Si O O O Si O O Si O O Si Si Si O Si O O O O Si O O Si Si Si O Si Si O O O O Hf Hf O Hf Hf O O O Hf Hf O O O O O O O O O O Hf O O O Hf Hf Hf O O O O O O Hf O Hf O O O O O O O O O Hf Hf Hf O O O Hf O O O Hf O O Hf Hf Hf O O Hf O O Hf O O Hf O Hf Mg O O O Mg O W O O O W W O O O O Mg O O Mg O O O W", "tags": "100010111110100100110000101010101110111100001000010111000110101000100110121112112212122212122221121221112221121211222221211111121211212222111122111111111111111111111111", "positions_angstrom": [[10.045, 0.048, 10.233], [2.773, 7.508, 6.368], [5.548, 6.995, 7.172], [3.584, 1.217, 8.113], [1.444, 1.268, 14.277], [3.217, 6.475, 8.878], [10.469, 4.995, 10.866], [10.366, 1.382, 16.647], [4.485, 10.186, 10.128], [4.949, 9.754, 11.758], [8.196, 2.476, 9.567], [2.497, 7.604, 7.967], [8.709, 4.408, 16.925], [8.548, 8.969, 6.21], [0.393, 4.509, 6.946], [8.265, 0.369, 12.43], [6.854, 7.806, 7.684], [10.115, 5.268, 9.309], [4.596, 1.006, 9.327], [3.491, 9.486, 12.391], [9.142, 8.653, 8.78], [6.147, 5.694, 6.41], [2.276, 0.732, 5.98], [8.913, 0.657, 7.747], [1.453, 4.395, 11.006], [10.33, 0.14, 5.603], [7.114, 4.85, 17.123], [8.212, 4.478, 7.654], [6.966, 1.277, 12.963], [4.796, 1.503, 5.83], [9.326, 3.996, 11.4], [2.027, 4.667, 6.9], [2.941, 6.528, 10.472], [9.089, 8.583, 11.583], [5.322, 2.192, 10.042], [0.05, 9.358, 9.2], [5.447, 3.829, 9.854], [5.6, 0.587, 12.406], [6.003, 8.606, 11.596], [1.138, 8.395, 12.809], [6.69, 4.342, 7.111], [7.545, 0.778, 5.486], [4.416, 7.71, 6.216], [2.776, 3.269, 6.49], [8.682, 10.129, 11.087], [5.593, 3.934, 8.253], [2.401, 5.958, 5.932], [9.656, 5.201, 7.762], [9.346, 6.672, 7.151], [7.169, 2.633, 12.079], [8.824, 0.057, 6.215], [2.908, 5.075, 11.27], [0.16, 7.95, 11.634], [0.815, 8.325, 10.17], [1.202, 10.078, 6.308], [2.55, 5.073, 8.388], [4.798, 6.534, 8.532], [10.345, 6.368, 11.697], [4.072, 4.29, 10.447], [6.364, 1.635, 6.244], [6.813, 4.469, 10.422], [6.475, 1.238, 7.826], [7.931, 3.379, 10.926], [3.366, 1.736, 6.597], [7.773, 1.135, 8.809], [0.888, 9.844, 7.898], [2.635, 8.638, 13.498], [8.456, 7.984, 7.476], [6.737, 3.186, 5.998], [3.492, 7.275, 13.778], [7.518, 10.49, 9.934], [1.851, 8.677, 5.714], [4.815, 4.042, 20.093], [4.909, 2.926, 23.774], [6.04, 5.916, 12.768], [8.511, 4.141, 20.104], [1.388, 9.225, 20.1], [3.158, 1.777, 24.199], [8.288, 10.003, 15.846], [8.281, 11.085, 18.748], [3.156, 10.843, 22.671], [6.661, 10.841, 22.67], [6.609, 8.072, 19.796], [4.908, 4.178, 22.193], [2.747, 6.541, 16.608], [6.661, 9.469, 24.14], [10.159, 9.468, 24.151], [8.419, 9.43, 22.188], [4.418, 8.108, 18.012], [3.156, 7.03, 24.2], [6.538, 5.212, 20.49], [4.909, 1.454, 22.384], [10.156, 5.588, 22.676], [8.408, 6.706, 22.38], [6.659, 1.776, 24.198], [3.234, 10.587, 20.463], [8.482, 9.281, 19.98], [4.908, 8.176, 23.771], [3.041, 6.655, 18.804], [1.4, 9.43, 22.188], [8.411, 4.18, 22.191], [10.135, 10.591, 20.478], [9.091, 8.428, 18.349], [10.153, 2.786, 20.383], [1.407, 1.457, 22.382], [3.155, 5.589, 22.678], [4.907, 6.703, 22.385], [1.38, 3.974, 20.088], [4.757, 5.429, 18.582], [6.66, 4.218, 24.146], [6.895, 2.721, 20.0], [8.41, 1.457, 22.379], [1.383, 10.684, 18.698], [1.399, 7.918, 18.553], [1.407, 4.179, 22.195], [3.154, 9.469, 24.139], [6.658, 7.028, 24.198], [8.41, 2.924, 23.773], [6.658, 5.59, 22.675], [6.545, 6.385, 18.529], [4.909, 9.428, 22.188], [3.134, 5.332, 20.52], [6.567, 10.594, 20.468], [3.867, 8.036, 16.037], [3.225, 8.041, 20.319], [9.078, 3.405, 18.222], [10.249, 5.334, 20.541], [8.41, 8.176, 23.771], [7.084, 7.629, 16.992], [10.154, 4.216, 24.149], [10.243, 1.469, 18.844], [3.089, 1.418, 18.843], [1.405, 8.177, 23.772], [1.411, 5.364, 18.579], [10.155, 7.024, 24.2], [10.158, 10.838, 22.673], [10.158, 1.773, 24.2], [1.406, 6.705, 22.384], [4.891, 9.181, 19.998], [3.101, 2.819, 20.344], [4.892, 2.562, 18.656], [10.178, 6.824, 18.883], [3.158, 4.219, 24.15], [1.407, 2.923, 23.777], [8.504, 1.46, 15.866], [1.578, 3.66, 15.631], [5.087, 4.055, 14.599], [3.267, 5.016, 12.8], [7.219, 7.456, 12.419], [9.828, 5.604, 16.879], [1.478, 1.9, 15.87], [6.865, 1.823, 17.13], [2.565, 9.203, 14.997], [10.171, 8.049, 20.534], [4.742, 5.644, 13.923], [6.473, 1.351, 18.818], [5.554, 9.242, 15.252], [7.019, 1.626, 14.482], [5.036, 10.647, 18.507], [1.434, 2.669, 18.462], [1.246, 5.268, 16.599], [5.236, 6.585, 15.379], [7.877, 7.772, 14.15], [6.552, 3.3, 15.722], [8.587, 3.453, 15.628], [2.973, 1.316, 16.707], [8.379, 5.879, 19.074], [7.219, 8.655, 15.56]]}, "run_times": ["melt and quench of 2 cells with the learned potential PET-MAD, 64 runs (168 atoms): 2,163 to 6,279 s each on 4 vCPUs (AMD EPYC, Intel Xeon).", "r²SCAN relaxation, 128 runs (168 atoms): 108 to 1,215 s each on 16 vCPUs (AMD EPYC, Intel Xeon).", "HSE06 single point, 4 runs (168 atoms): 489 to 774 s each on 16 vCPUs (AMD EPYC)."]}